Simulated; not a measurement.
{"material": "Al0.75Sc0.25N with Mg on 2.08% of the cation sites and O on 2.08% of the anion sites, stress-free", "series": ["Wurtzites with 1 Mg on cation sites and 1 O on anion sites, in a cell of 48 formula units, stress-free: the host changes", "Al0.75Sc0.25N with 1 X on cation sites and 1 O on anion sites, in a cell of 48 formula units, stress-free: the element X changes", "Al0.75Sc0.25N with n Mg on cation sites and n O on anion sites, in a cell of 48 formula units, stress-free: the number n changes"], "method": "Plane-wave PAW DFT in our DFT code, with static nuclei, in a neutral periodic cell of 48 formula units, Al35Sc12MgN47O. Structures were searched with the learned potential PET-MAD, which also proposed the steps, and relaxed on r²SCAN+rVV10's forces at the k-point (¼, ¼, ¼). Values in r²SCAN, PBEsol and LDA are each relaxed again in that functional, on its own lattice, and HSE06's are single points on the r²SCAN+rVV10 structures. Energies, gaps and charges are taken on four k-points that include Γ, after a search for lower electronic states, which also tries spin in the main method, and in the others if the gap is narrow. A gap is between the last filled and the first empty level there, a defect's included. The smooth cutoff is centred at 570 eV, or 510 eV in HSE06. The cell's size and c/a are free, and it keeps its hexagonal or cubic shape. The cations are in one fixed quasi-random arrangement. Coordinations are Hoppe's effective ones, with their weighted bond lengths. PET-MAD tried each compensating vacancy or guest anion on each site in turn, separately in each stress-free phase. The layered structure is the wurtzite's own cell, relaxed with each column's mean buckling held at zero, so it needn't be a minimum. Rock salt and zinc blende have a quasi-random arrangement of their own. Two cells' levels are lined up by the mean electrostatic potential at their N atoms. There is no vibrational, surface or interface energy.", "known_errors": ["The checks against measurements give mean differences, for r²SCAN+rVV10 unless another method is named. Our marks were set beforehand. A value's is in brackets, and changes between compositions or stresses have to be within 50% of their size, with 80% going the right way.", "The lattice constant a, against AlScN and GaScN films: 0.8% off on 13 values (mark 1%); the changes are 31% off; 9 of 9 go the right way. This met our marks.", "The ratio c/a, against AlScN, AlBN, GaScN and ZnMgO films: 0.9% off on 20 values (mark 1.5%); the changes are 33% off; 12 of 12 go the right way. This met our marks.", "The HSE06 gap, against AlScN, AlBN, AlYN and ZnMgO films: 12% off on 13 values (mark 10%); the changes are 39% off; 7 of 8 go the right way. This missed our marks.", "The dopant's share past which rock salt is lower than wurtzite, against where it first appears in films: 33% off on 4 values (mark 25%). This missed our marks. It's 49% against 35 to 40% in AlScN, 37% against 58% in ZnMgO, and 19% against 30% in AlCrN.", "Other dopants weren't checked, nor the effects of vacancies or strain.", "VASP's r²SCAN+rVV10 differs by 1% on 7 energies (of 339 meV per formula unit on average).", "In undoped crystals, on 33 energies (of 350 meV per formula unit on average), the differences from the RPA are 3% for r²SCAN+rVV10, 5% for r²SCAN, 9% for PBEsol, 6% for LDA and 4% for HSE06.", "A doped cell's stress-free phases are searched twice, the second time harder. So a lower form may remain.", "Another quasi-random arrangement of the dopants changed 36 energies between phases by 5% on average, and 27 meV per formula unit at most."], "energy_over_the_wurtzite_phase_meV_per_formula_unit": {"layered hexagonal (held flat)": {"r²SCAN+rVV10": 111.9, "r²SCAN": 122.5, "PBEsol": 75.4, "LDA": 66.6, "HSE06": 110.7, "methods_agree_on_the_sign": "yes"}, "rock salt": {"r²SCAN+rVV10": 148.1, "r²SCAN": 192.5, "PBEsol": 67.9, "LDA": 46.0, "HSE06": 152.7, "methods_agree_on_the_sign": "yes"}, "zinc blende": {"r²SCAN+rVV10": 102.9, "r²SCAN": 102.0, "PBEsol": 96.1, "LDA": 99.2, "HSE06": 106.7, "methods_agree_on_the_sign": "yes"}}, "lowest_of_these": {"r²SCAN+rVV10": "wurtzite", "r²SCAN": "wurtzite", "PBEsol": "wurtzite", "LDA": "wurtzite", "HSE06": "wurtzite"}, "changes": {"from": "AlN with Sc on 25% of the cation sites, stress-free", "the layered hexagonal (held flat) phase's energy over the wurtzite phase's, in meV per formula unit": {"r²SCAN+rVV10": 0.3, "r²SCAN": 0.2, "PBEsol": 0.6, "LDA": 0.2, "HSE06": 1.0, "methods_agree_on_the_sign": "too close to tell"}, "the rock salt phase's energy over the wurtzite phase's, in meV per formula unit": {"r²SCAN+rVV10": -9.6, "r²SCAN": -9.9, "PBEsol": -6.6, "LDA": -7.4, "HSE06": -7.6, "methods_agree_on_the_sign": "yes"}, "the zinc blende phase's energy over the wurtzite phase's, in meV per formula unit": {"r²SCAN+rVV10": 3.1, "r²SCAN": 3.1, "PBEsol": 2.7, "LDA": 2.7, "HSE06": 3.0, "methods_agree_on_the_sign": "yes"}, "the wurtzite phase's gap, in eV": {"r²SCAN+rVV10": -0.17, "r²SCAN": -0.18, "PBEsol": -0.14, "LDA": -0.15, "HSE06": -0.13, "methods_agree_on_the_sign": "yes"}, "the wurtzite phase's last filled and first empty levels, in eV": {"HSE06": [0.05, -0.08]}}, "phases": {"wurtzite": {"search": "PET-MAD relaxed 91 starts, of which 91 kept this phase, and r²SCAN+rVV10 refined 16.", "r²SCAN+rVV10": {"a_A": 3.222, "c_A": 5.006, "c_over_a": 1.554, "mean_u": 0.3908, "least_and_most_buckling_of_a_column_A": [0.34, 0.63], "volume_per_cation_site_A3": 22.5, "by_element": {"Al": {"coordination": 4.0, "bond_A": 1.901, "bader_charge_e": 2.5}, "Sc": {"coordination": 4.0, "bond_A": 2.071, "bader_charge_e": 1.89}, "Mg": {"coordination": 4.0, "bond_A": 2.035, "bader_charge_e": 1.7}, "N": {"coordination": 3.8, "bond_A": 1.931, "bader_charge_e": -2.34}, "O": {"coordination": 3.6, "bond_A": 1.966, "bader_charge_e": -1.59}}}, "r²SCAN": {"a_A": 3.225, "c_A": 5.019}, "PBEsol": {"a_A": 3.228, "c_A": 4.998}, "LDA": {"a_A": 3.204, "c_A": 4.949}, "gap_eV": {"r²SCAN+rVV10": 3.76, "r²SCAN": 3.79, "PBEsol": 3.29, "LDA": 3.25, "HSE06": 4.68}, "lowest_sites_found": [{"what": "O", "bonded_sites": ["Al", "Mg", "Sc", "Sc"], "nearest_dopant_A": 2.0}]}, "layered hexagonal (held flat)": {"r²SCAN+rVV10": {"a_A": 3.397, "c_A": 4.252, "c_over_a": 1.252, "mean_u": 0.5, "least_and_most_buckling_of_a_column_A": [0.0, 0.0], "volume_per_cation_site_A3": 21.25, "by_element": {"Al": {"coordination": 4.6, "bond_A": 1.968, "bader_charge_e": 2.52}, "Sc": {"coordination": 4.9, "bond_A": 2.1, "bader_charge_e": 1.88}, "Mg": {"coordination": 4.7, "bond_A": 2.062, "bader_charge_e": 1.71}, "N": {"coordination": 4.6, "bond_A": 1.996, "bader_charge_e": -2.35}, "O": {"coordination": 4.4, "bond_A": 2.034, "bader_charge_e": -1.65}}}, "r²SCAN": {"a_A": 3.401, "c_A": 4.259}, "PBEsol": {"a_A": 3.405, "c_A": 4.244}, "LDA": {"a_A": 3.378, "c_A": 4.203}, "gap_eV": {"r²SCAN+rVV10": 2.17, "r²SCAN": 2.19, "PBEsol": 1.79, "LDA": 1.73, "HSE06": 3.04}, "last_filled_and_first_empty_levels'_shifts_from_the_wurtzite_phase_eV": {"HSE06": [1.24, -0.4]}}, "rock salt": {"search": "PET-MAD relaxed 91 starts, of which 91 kept this phase, and r²SCAN+rVV10 refined 16.", "r²SCAN+rVV10": {"a_A": 4.174, "volume_per_cation_site_A3": 18.18, "by_element": {"Al": {"coordination": 5.9, "bond_A": 2.055, "bader_charge_e": 2.53}, "Sc": {"coordination": 5.9, "bond_A": 2.151, "bader_charge_e": 1.9}, "Mg": {"coordination": 5.9, "bond_A": 2.124, "bader_charge_e": 1.72}, "N": {"coordination": 5.8, "bond_A": 2.075, "bader_charge_e": -2.37}, "O": {"coordination": 5.8, "bond_A": 2.146, "bader_charge_e": -1.6}}}, "r²SCAN": {"a_A": 4.18}, "PBEsol": {"a_A": 4.176}, "LDA": {"a_A": 4.141}, "gap_eV": {"r²SCAN+rVV10": 2.23, "r²SCAN": 2.25, "PBEsol": 1.73, "LDA": 1.67, "HSE06": 3.05}, "last_filled_and_first_empty_levels'_shifts_from_the_wurtzite_phase_eV": {"HSE06": [1.0, -0.62]}, "lowest_sites_found": [{"what": "O", "bonded_sites": ["Al", "Al", "Mg", "Sc", "Sc", "Sc"], "nearest_dopant_A": 2.1}]}, "zinc blende": {"search": "PET-MAD relaxed 91 starts, of which 91 kept this phase, and r²SCAN+rVV10 refined 13.", "r²SCAN+rVV10": {"a_A": 4.494, "volume_per_cation_site_A3": 22.69, "by_element": {"Al": {"coordination": 4.0, "bond_A": 1.906, "bader_charge_e": 2.48}, "Sc": {"coordination": 4.0, "bond_A": 2.062, "bader_charge_e": 1.87}, "Mg": {"coordination": 4.0, "bond_A": 2.027, "bader_charge_e": 1.69}, "N": {"coordination": 3.9, "bond_A": 1.934, "bader_charge_e": -2.33}, "O": {"coordination": 3.7, "bond_A": 1.98, "bader_charge_e": -1.59}}}, "r²SCAN": {"a_A": 4.5}, "PBEsol": {"a_A": 4.499}, "LDA": {"a_A": 4.462}, "gap_eV": {"r²SCAN+rVV10": 3.24, "r²SCAN": 3.27, "PBEsol": 2.77, "LDA": 2.77, "HSE06": 4.02}, "last_filled_and_first_empty_levels'_shifts_from_the_wurtzite_phase_eV": {"HSE06": [-0.11, -0.76]}, "lowest_sites_found": [{"what": "O", "bonded_sites": ["Al", "Mg", "Sc", "Sc"], "nearest_dopant_A": 1.9}]}}, "r²SCAN+rVV10_structure_of_the_wurtzite_phase": {"cell_A": [[9.665, 0.0, 0.0], [0.0, 11.161, 0.0], [0.0, 0.0, 10.012]], "fractional_positions": {"Al": "0.9976 0.0054 0.0004; 0.1616 0.2515 0.0022; 0.9990 0.1637 0.2512; 0.1619 0.4101 0.2488; 0.9932 0.0011 0.5021; 0.1541 0.2529 0.5010; 0.9950 0.1687 0.7516; 0.1581 0.4151 0.7529; 0.9998 0.4969 0.9979; 0.1566 0.9246 0.2580; 0.9957 0.4986 0.5065; 0.1553 0.7520 0.5114; 0.9894 0.6630 0.7468; 0.1588 0.9210 0.7489; 0.3308 0.1730 0.2622; 0.5054 0.4102 0.2580; 0.5100 0.2483 0.4991; 0.3322 0.4945 0.0078; 0.5024 0.7481 0.9985; 0.5071 0.9211 0.2584; 0.5103 0.7507 0.5046; 0.5051 0.9127 0.7459; 0.8365 0.2484 0.9999; 0.6701 0.1620 0.2578; 0.6748 0.9980 0.5045; 0.8350 0.2497 0.5037; 0.6760 0.1643 0.7469; 0.8373 0.4155 0.7536; 0.6669 0.5019 0.9977; 0.8349 0.7500 0.9990; 0.8351 0.9198 0.2534; 0.6779 0.5019 0.5053; 0.8352 0.7502 0.5046; 0.6761 0.6703 0.7535; 0.8398 0.9156 0.7486", "Sc": "0.1525 0.7519 0.9854; 0.3319 0.0005 0.0053; 0.5040 0.2541 0.0016; 0.3327 0.9943 0.4849; 0.3286 0.1655 0.7355; 0.5053 0.4182 0.7389; 0.3299 0.6722 0.2412; 0.3275 0.4968 0.4846; 0.3338 0.6674 0.7454; 0.6733 0.9953 0.9931; 0.8381 0.4131 0.2433; 0.6694 0.6712 0.2425", "Mg": "0.9980 0.6687 0.2558", "N": "0.9993 0.0026 0.1920; 0.1645 0.2456 0.1945; 0.9965 0.1637 0.4417; 0.1456 0.4102 0.4366; 0.9980 0.0055 0.6912; 0.1469 0.2564 0.6891; 0.9992 0.1690 0.9429; 0.1665 0.4155 0.9444; 0.0154 0.4994 0.1829; 0.9987 0.6635 0.4607; 0.1450 0.9096 0.4433; 0.9983 0.4985 0.6975; 0.1493 0.7561 0.7056; 0.9819 0.6550 0.9360; 0.1547 0.9282 0.9370; 0.3313 0.0027 0.2256; 0.5021 0.2447 0.2123; 0.3303 0.1830 0.4549; 0.5192 0.4131 0.4506; 0.3328 0.9826 0.6944; 0.5161 0.2406 0.6882; 0.3232 0.1744 0.9438; 0.4993 0.4299 0.9451; 0.3351 0.4844 0.2062; 0.4970 0.7672 0.1862; 0.3312 0.6851 0.4555; 0.5201 0.9107 0.4456; 0.3172 0.4924 0.6891; 0.5174 0.7510 0.6926; 0.3374 0.6597 0.9632; 0.4985 0.9046 0.9335; 0.6679 0.0014 0.2024; 0.8333 0.2340 0.1895; 0.6730 0.1626 0.4479; 0.8349 0.4144 0.4523; 0.6726 0.9981 0.6977; 0.8347 0.2512 0.6936; 0.6798 0.1709 0.9343; 0.8328 0.4138 0.9480; 0.6557 0.4934 0.1857; 0.8383 0.7653 0.1847; 0.6714 0.6651 0.4506; 0.8348 0.9152 0.4453; 0.6858 0.5094 0.6953; 0.8338 0.7537 0.6941; 0.6687 0.6680 0.9478; 0.8511 0.9097 0.9363", "O": "0.1603 0.7717 0.1924"}}, "run_times": ["one phase's search with PET-MAD, and its r²SCAN+rVV10 relaxations in our DFT code, 6 runs (96 atoms): 415 to 1,472 s each on 8 vCPUs (AMD EPYC, Intel Xeon).", "one route's r²SCAN+rVV10 relaxations and elastic bands in our DFT code, with starts and steps from PET-MAD (96 atoms): 723 s on 8 vCPUs (Intel Xeon).", "r²SCAN+rVV10 single points in our DFT code, with a search for lower electronic states and Bader charges (96 atoms): 1,343 s on 8 vCPUs (Intel Xeon).", "the phases, bands and saddle relaxed again in r²SCAN, in our DFT code, with steps from PET-MAD (96 atoms): 870 s on 8 vCPUs (Intel Xeon).", "r²SCAN single points in our DFT code, with a search for lower electronic states (96 atoms): 206 s on 8 vCPUs (AMD EPYC).", "the phases, bands and saddle relaxed again in PBEsol, in our DFT code, with steps from PET-MAD (96 atoms): 387 s on 8 vCPUs (Intel Xeon).", "PBEsol single points in our DFT code, with a search for lower electronic states (96 atoms): 81 s on 8 vCPUs (Intel Xeon).", "the phases, bands and saddle relaxed again in LDA, in our DFT code, with steps from PET-MAD (96 atoms): 317 s on 8 vCPUs (Intel Xeon).", "LDA single points in our DFT code, with a search for lower electronic states (96 atoms): 142 s on 8 vCPUs (Intel Xeon).", "HSE06 single points in our DFT code, with a search for lower electronic states (96 atoms): 687 s on 16 vCPUs (AMD EPYC)."]}